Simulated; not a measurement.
{"formula": "MnPt2Cu", "space_group": "P4/mmm", "property": "surface energy and work function", "of": {"face": "(0 0 1)", "terminations": ["MnCu, with 2 Pt at 1.82 Å beneath it as cut", "2 Pt, with MnCu at 1.82 Å beneath it as cut"]}, "method": {"name": "r²SCAN on a slab", "program": "dft", "known_error": "In our r²SCAN tests on four faces of Fe and Ni, work functions were 0.25 to 1.0 eV too low, and Fe's mean surface energy matched measurement; other magnets' are untested."}, "notes": ["The slab was started in the crystal's magnetic order, and no other was tried at the face.", "The surface stress is rough: in our test on one face of a metal, it went from 0.8 to 1.9 N/m with the mesh and the thickness.", "The moments are sizes, for each element's outermost atoms, however deep those lie. Each is within a sphere whose radius is about 0.4 of its atom's shortest bond, so a change in that bond at the face changes the value by that alone.", "The cut breaks 25.9 Mn–Pt (2.68 Å) and 25.9 Pt–Cu (2.68 Å) bonds per nm², for the two new faces together.", "The slab's two sides differ, so its energy and stress are their means, and any pair of numbers is in the order of the terminations.", "The slab is bare and stoichiometric. A learned potential (PET-OMat) chose its cut and starting positions, from which r²SCAN relaxed it, with its middle held. A reconstruction may have been missed, and no other thickness was tried.", "The values leave out spin–orbit coupling.", "The remaining notes are on the crystal's structure and ground state.", "r²SCAN can give a metal moments that are too large, or that the real one lacks, and can choose the wrong order."], "caution": "The crystal's structure or ground state is in some doubt; see the notes after the results.", "values": {"mean_surface_energy_J_per_m2": 2.07, "work_function_eV": [3.95, 5.5], "mean_tensile_surface_stress_averaged_over_directions_N_per_m": 1.8, "outer_atoms_move_out_from_slab_middle_A": [{"Mn": -0.02, "Cu": -0.14}, {"Pt": -0.05}], "moment_within_spheres_of_topmost_atoms_μB": [{"Mn": 4.27}, {"Mn": 3.94}], "their_moment_within_spheres_in_the_crystal_μB": [{"Mn": 4.03}, {"Mn": 4.03}]}, "structure": {"cell": {"a": 3.932, "c": 3.646}, "sites": [["Mn", "1a", 0, 0, 0], ["Pt", "2e", 0, 0.5, 0.5], ["Cu", "1c", 0.5, 0.5, 0]], "relaxed_in": "r²SCAN", "starting_structure": "a calculated one from the Open Quantum Materials Database", "slab": {"atoms": 24, "thickness_A": 10.9, "surface_cell": {"a": 3.93, "b": 7.88, "gamma": 90.0}}}, "ground_state": {"method": "r²SCAN", "program": "dft", "energy_above_hull_meV_per_atom": 0, "magnetic_order": "antiferromagnetic"}, "notes_on_the_results": {"notes": ["The remaining notes are on the crystal's structure and ground state.", "Learned potentials relaxed some other structures of this formula and put them higher, and DFT didn't calculate them, so one may still be lower."]}, "run_times": {"this_property": ["The learned potential PET-OMat, first guess at the structure, which DFT may not use (8 atoms): 8 s on 4 vCPUs (AMD EPYC).", "The learned potential PET-OMat, screening and relaxations of candidate slabs, 3 runs (at most 96 atoms): from 26 s (1 face) to 2.0 min (13 faces) on 16 vCPUs (AMD EPYC), summing to 3.0 min.", "r²SCAN relaxation in a fixed cell, 3 runs (spin-polarised, cell with vacuum, 4 steps): from 43 s (16 atoms, 100 k-points) to 1.7 min (40 atoms, 28 k-points) on 16 vCPUs (AMD EPYC), summing to 3.4 min.", "r²SCAN single point, 6 runs (spin-polarised): from 21 s (8 atoms, 1,764 k-points) to 2.5 min (40 atoms, 66 k-points, cell with vacuum) on 16 vCPUs (AMD EPYC), summing to 6.0 min.", "Together these used 3.3 vCPU-hours.", "These runs were for 3 cuts of its faces together."]}}